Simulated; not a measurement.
{"material": "amorphous Hf₅₉Zr₃₄Si₇ oxide", "family": "amorphous high-κ oxides", "design": {"base": "Hf", "second": "Zr", "second_percent": 34, "third": "Si", "third_percent": 7, "fourth": null, "fourth_percent": 0, "nitrogen": 0}, "nominal_atomic_percent": {"Hf": 19.67, "O": 66.67, "Si": 2.33, "Zr": 11.33}, "method": "One cell of this glass, which learned potentials quenched from the melt and DFT then relaxed. One cell's values scatter about the glass's. Springs kept the hot anions from pairing. So fast a quench leaves more disorder than a real glass has, and the composition may really crystallise or unmix. VASP then calculated the cells in r²SCAN+rVV10 at one k-point, without spin. A cell counts as relaxed if no force is over 0.15 eV/Å. A learned potential proposes how the ions follow a strain or a field, and directions in which it slides are pinned. That can leave one cell's modulus a fifth too high. The moduli are Voigt's averages, an upper bound. Neighbours are counted within 1.32 times the cation's usual distance to its three nearest anions, and their means are over the cations. The mean bond length averages each kind of bond's median. The formation energy is from the elements' crystals and molecules, whose runs had their own cutoff and k-meshes, with no correction. The electrons' responses are plain r²SCAN's. The spectrum is of independent electrons on a finer mesh, with the empty bands raised by HSE06's shift. Tauc's line is fitted where α is 30,000 to 200,000 per cm, and no gap is given where it ends well below the cells' lowest transitions. The index is at 633 nm, from ε∞ in a finite field, with that spectrum's dispersion.", "check_against_measurements": {"summary": "Against measurements on dense films and bulk glasses of oxides and oxynitrides, this method's mean error, and its root-mean-square error in a change, were: density 1% low and 5% (45 cases); Young's modulus 18% low and 21% (29 cases); index 1% high and 3% (34 cases); dielectric constant κ 3% low and 37% (76 cases); Tauc gap 13% low and 23% (31 cases, and 1 with no value). Over amorphous materials of all sorts, they were 1% high and 2% for 50 bond lengths, and 1% high and 13% for 53 coordination numbers. No formation energy or thermal conductivity was compared.", "properties": {"density": {"bar": "met", "least_change_taken_as_resolved": "12%"}, "Young's modulus": {"bar": "missed, with an error in a change of 21% (23% among films), against a bar of 11% and 64% for predicting no change", "least_change_taken_as_resolved": "26%"}, "refractive index": {"bar": "missed, with an error in a change of 4.1% among films, against a bar of 3.5% and 19% for predicting no change", "least_change_taken_as_resolved": "7%"}, "dielectric constant κ": {"bar": "missed, with an error in a change of 37% (45% among films), against a bar of 15% and 90% for predicting no change", "least_change_taken_as_resolved": "57%"}, "Tauc gap": {"bar": "missed, with an error in a change of 23%, against a bar of 9% and 39% for predicting no change", "least_change_taken_as_resolved": "26%"}, "mean bond length": {"bar": "missed, with an error in a change of 2.7% among films, against a bar of 2% and 22% for predicting no change", "least_change_taken_as_resolved": "4%"}, "mean coordination number": {"bar": "missed, with an error in a change of 13% (15% among films), against a bar of 10% and 69% for predicting no change", "least_change_taken_as_resolved": "17%"}}}, "known_limit": "In the comparison with measurements, five of nine films with much La or Zr had a calculated κ of 1.6 to 1.8 times the measured one, though two of LaLuO₃ had a third too little. So a rise in κ that comes from adding either may not be real.", "atoms_in_the_cell": {"Hf": 20, "O": 66, "Si": 2, "Zr": 11}, "density_g_per_cm3": 7.786, "youngs_modulus_gpa": 152.905, "mean_coordination": 6.303, "mean_bond_length_angstrom": 2.083, "formation_energy_ev_per_atom": -3.656, "static_dielectric_constant": 18.722, "refractive_index": 2.103, "tauc_gap_ev": 5.271, "bulk_modulus_gpa": 149.015, "shear_modulus_gpa": 57.527, "electronic_dielectric_constant": 4.29, "hse06_gap_between_levels_at_gamma_ev": 4.752, "failures": [], "structure_from_the_learned_potential": {"cubic_cell_side_angstrom": 10.683, "positions_angstrom": {"Hf": [[9.97, 4.377, 7.758], [5.589, 3.288, 6.93], [3.031, 1.063, 9.879], [8.391, 3.527, 4.969], [0.816, 6.641, 1.345], [8.674, 6.773, 10.367], [7.177, 0.477, 4.811], [1.207, 10.147, 5.527], [3.917, 0.456, 3.991], [1.744, 10.109, 1.717], [3.737, 7.807, 3.422], [8.243, 8.801, 7.584], [6.656, 7.026, 4.875], [6.182, 9.056, 1.719], [3.677, 8.003, 10.555], [7.662, 3.115, 9.079], [8.754, 3.943, 1.505], [0.68, 7.593, 7.614], [2.106, 2.422, 6.709], [0.898, 4.806, 4.084]], "O": [[8.082, 9.93, 5.936], [3.16, 9.265, 4.771], [6.633, 2.374, 5.307], [7.182, 7.481, 9.257], [0.066, 10.606, 10.057], [10.366, 10.53, 1.993], [2.108, 8.091, 2.036], [5.296, 10.68, 5.43], [7.166, 5.053, 4.448], [4.954, 1.389, 10.649], [8.679, 4.899, 9.284], [1.703, 1.174, 8.406], [5.912, 4.049, 9.48], [8.338, 10.346, 9.013], [4.506, 3.716, 5.181], [0.413, 1.235, 6.19], [1.094, 3.59, 8.072], [7.376, 7.161, 6.72], [2.08, 9.014, 7.031], [10.532, 6.991, 5.943], [2.202, 1.35, 1.146], [7.82, 3.855, 7.005], [0.438, 5.812, 8.646], [4.888, 6.022, 3.959], [0.055, 9.043, 4.349], [5.318, 9.287, 10.578], [10.114, 4.292, 5.746], [7.659, 2.611, 0.309], [2.974, 0.805, 5.856], [4.221, 0.191, 8.438], [4.778, 6.163, 9.975], [6.153, 9.302, 7.76], [9.699, 3.953, 3.339], [4.015, 8.145, 8.572], [7.162, 3.159, 2.715], [4.418, 2.265, 2.839], [8.924, 1.585, 4.257], [1.683, 0.386, 3.598], [4.858, 4.304, 1.371], [9.614, 7.726, 8.716], [6.45, 1.781, 8.146], [4.809, 7.587, 6.075], [2.042, 4.163, 5.605], [1.48, 2.946, 3.341], [2.602, 6.208, 7.45], [3.697, 3.225, 7.716], [3.823, 9.943, 2.398], [7.14, 5.433, 0.722], [4.698, 7.538, 1.59], [2.432, 6.448, 4.392], [2.747, 3.354, 10.35], [7.256, 0.064, 0.676], [2.151, 6.511, 10.441], [9.496, 2.427, 8.443], [1.865, 5.026, 2.131], [5.364, 5.282, 7.029], [10.295, 8.059, 0.516], [2.622, 9.806, 10.549], [8.467, 7.59, 4.244], [9.869, 5.492, 0.89], [10.039, 2.462, 1.292], [10.356, 9.515, 7.166], [5.828, 8.424, 3.666], [0.002, 6.578, 3.337], [7.873, 8.247, 1.061], [6.297, 0.242, 2.965]], "Si": [[5.672, 5.028, 0.081], [10.051, 7.598, 4.461]], "Zr": [[10.575, 1.707, 3.008], [10.404, 0.61, 8.245], [3.6, 5.582, 5.8], [9.238, 9.882, 0.415], [5.654, 7.034, 8.077], [5.526, 4.132, 3.506], [2.32, 4.931, 9.002], [2.822, 3.263, 1.659], [6.136, 10.677, 9.291], [6.22, 1.691, 1.471], [4.119, 9.506, 6.834]]}}, "structure_relaxed_by_dft": {"cubic_cell_side_angstrom": 10.663, "positions_angstrom": {"Hf": [[9.945, 4.389, 7.727], [5.59, 3.3, 6.945], [3.012, 1.052, 9.868], [8.378, 3.509, 4.945], [0.822, 6.629, 1.349], [8.667, 6.763, 10.358], [7.164, 0.475, 4.806], [1.211, 10.132, 5.5], [3.927, 0.446, 3.97], [1.715, 10.074, 1.706], [3.727, 7.791, 3.42], [8.234, 8.777, 7.585], [6.634, 7.001, 4.875], [6.146, 9.044, 1.717], [3.665, 7.979, 10.533], [7.682, 3.087, 9.061], [8.744, 3.938, 1.493], [0.697, 7.593, 7.612], [2.104, 2.42, 6.687], [0.886, 4.794, 4.085]], "O": [[8.078, 9.941, 5.962], [3.153, 9.258, 4.754], [6.632, 2.366, 5.315], [7.177, 7.452, 9.237], [0.093, 10.593, 10.061], [10.324, 10.518, 2.0], [2.104, 8.074, 2.047], [5.293, 10.656, 5.431], [7.149, 5.041, 4.444], [4.925, 1.383, 10.64], [8.671, 4.872, 9.288], [1.702, 1.19, 8.382], [5.917, 4.043, 9.418], [8.328, 10.332, 9.019], [4.503, 3.689, 5.187], [0.414, 1.243, 6.17], [1.086, 3.596, 8.027], [7.371, 7.153, 6.71], [2.082, 9.004, 7.005], [10.49, 6.978, 5.949], [2.199, 1.331, 1.158], [7.821, 3.857, 6.995], [0.424, 5.809, 8.631], [4.865, 6.003, 3.948], [0.062, 9.02, 4.33], [5.309, 9.255, 10.549], [10.107, 4.277, 5.711], [7.643, 2.604, 0.312], [2.98, 0.809, 5.838], [4.207, 0.203, 8.424], [4.763, 6.142, 9.949], [6.143, 9.273, 7.757], [9.677, 3.941, 3.321], [3.989, 8.133, 8.553], [7.159, 3.157, 2.72], [4.401, 2.262, 2.841], [8.9, 1.568, 4.235], [1.681, 0.38, 3.579], [4.868, 4.253, 1.34], [9.613, 7.735, 8.733], [6.443, 1.77, 8.134], [4.8, 7.581, 6.054], [2.043, 4.163, 5.591], [1.483, 2.94, 3.343], [2.588, 6.206, 7.437], [3.678, 3.277, 7.704], [3.825, 9.909, 2.378], [7.128, 5.415, 0.721], [4.687, 7.509, 1.586], [2.42, 6.445, 4.387], [2.713, 3.331, 10.322], [7.226, 0.069, 0.697], [2.133, 6.514, 10.409], [9.501, 2.422, 8.417], [1.867, 5.014, 2.12], [5.375, 5.295, 6.981], [10.287, 8.06, 0.543], [2.617, 9.777, 10.531], [8.437, 7.584, 4.231], [9.862, 5.487, 0.889], [10.044, 2.466, 1.272], [10.357, 9.487, 7.159], [5.815, 8.406, 3.66], [10.657, 6.556, 3.339], [7.846, 8.234, 1.05], [6.248, 0.252, 2.975]], "Si": [[5.669, 5.003, 0.059], [10.022, 7.582, 4.459]], "Zr": [[10.56, 1.699, 3.0], [10.396, 0.602, 8.241], [3.585, 5.565, 5.797], [9.211, 9.863, 0.413], [5.638, 7.031, 8.062], [5.513, 4.122, 3.508], [2.306, 4.91, 8.983], [2.808, 3.246, 1.656], [6.118, 10.659, 9.274], [6.197, 1.702, 1.472], [4.114, 9.497, 6.82]]}}, "run_times": ["melt and quench on the learned potential PET-MAD-S 1.6 (with VASP's single points, to correct its pressure), 6 runs (99 to 102 atoms): 5,797 to 8,601 s each on 4 vCPUs (AMD EPYC).", "r²SCAN+rVV10 relaxation in VASP, 6 runs (99 to 102 atoms): 401 to 3,343 s each on 16 vCPUs (AMD EPYC, Intel Xeon).", "r²SCAN response to a field in VASP, 4 runs (99 to 102 atoms): 1,410 to 2,290 s each on 16 vCPUs (AMD EPYC, Intel Xeon).", "r²SCAN+rVV10 force constants in VASP, 4 runs (99 to 102 atoms): 709 to 990 s each on 16 vCPUs (AMD EPYC).", "r²SCAN+rVV10 elastic constants in VASP, 6 runs (99 to 102 atoms): 819 to 1,425 s each on 16 vCPUs (AMD EPYC, Intel Xeon).", "HSE06 levels in VASP, 4 runs (99 to 102 atoms): 185 to 441 s each on 16 vCPUs (AMD EPYC).", "r²SCAN optical spectrum in VASP, 4 runs (99 to 102 atoms): 811 to 1,499 s each on 16 vCPUs (AMD EPYC)."]}